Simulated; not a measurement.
{"formula": "VPt", "space_group": "P4/mmm", "property": "optical response and colour of a metal", "method": {"name": "r²SCAN", "program": "dft", "known_error": "In our tests on 21 metals, its reflectance near 633 nm missed the measured one by 4 percentage points in the median, but by 19 to 28 in copper, TiN and AuAl₂, and in an earlier test by 38 in VN."}, "notes": ["The spectrum is that of independent particles, without local fields or spin–orbit coupling. The free electrons' damping isn't calculated, but taken as 0.1 eV. The transitions between bands are smeared by 0.1 eV, and their lifetimes, which would smooth peaks and dips, are left out.", "A reflectance is a flat surface's at normal incidence, and the colour is that of its mirror reflection in daylight. They and ε are means over polarisations. The film is free-standing and has that mean ε, and the sunlight is AM1.5G. The sphere is far smaller than the wavelength, and a value for a range is a mean over photon energy.", "These are the figures of the magnetic order that is given, and can change much with that order. The plasma energy and colour can be far off if the moments are false.", "The lowest plasmon is taken as the first energy at which ε₁ rises through zero with an ε₂ under 2, or under 5 if that zero is sharp. The strongest peak of energy loss can lie far higher. Over 8 eV ε₁ often grazes zero, so the plasmon can be many eV wide, and another zero could have counted. Its energy hasn't been tested against measurement.", "The remaining notes are on the crystal's structure and ground state.", "A real form can lie above another if it is made at high pressure or temperature. DFT can also misrank two forms, as r²SCAN puts rutile above anatase, and hcp Co above bcc.", "r²SCAN can give a metal moments that are too large, or that the real one lacks, and can choose the wrong order."], "caution": "The crystal's structure or ground state is in some doubt; see the notes after the results.", "structure": {"cell": {"a": 2.706, "c": 3.878}, "sites": [["V", "1a", 0, 0, 0], ["Pt", "1d", 0.5, 0.5, 0.5]], "relaxed_in": "r²SCAN", "starting_structure": "a measured one from the Crystallography Open Database"}, "values": {"unscreened_plasma_energy_of_free_electrons_eV": 4.88, "least_unscreened_plasma_energy_over_polarisations_eV": 4.61, "polarisation_of_plasmon_and_onset": "along c", "lowest_plasmon_eV": 12.21, "interband_onset_eV": null, "reflectance_percent": {"450 nm": 61, "550 nm": 63, "633 nm": 61, "650 nm": 60}, "permittivity_at_633_nm": {"ε1": 11, "ε2": 40}, "interband_ε2": {"0.5 eV": 37, "0.75 eV": 26, "1 eV": 28, "1.25 eV": 30, "1.5 eV": 39, "2 eV": 41, "3 eV": 23, "5 eV": 9.2}, "colour_CIELAB": {"L*": 83, "a*": 0, "b*": 1, "C*": 1}, "sunlight_absorbed_by_an_opaque_piece_percent": 39, "daylight_through_a_10_nm_film_percent": 11, "width_of_hyperbolic_range_eV": 0.0, "absorption_of_a_small_sphere_in_water_um2_per_um3": {"400 to 700 nm": 8.8, "700 to 1350 nm": 3.7}, "mean_interband_ε2_from_800_to_2500_nm": 31}, "ground_state": {"method": "r²SCAN", "program": "dft", "energy_above_hull_meV_per_atom": 41, "magnetic_order": "antiferromagnetic"}, "notes_on_the_results": {"notes": ["The free electrons' plasma energy is 4.88 eV (4.6 across c and 5.4 along c). The plasmon is given for light polarised along c, where the crystal conducts best. That polarisation's ε₁ first rises through zero at 1.26 eV, but with an ε₂ of 20 that is too damped to count as a plasmon. The lowest zero that is sharp, or has little loss, is the plasmon at 12.21 eV.", "Up to 8 eV, the mean ε₂ of the transitions between bands has a local peak of 41 at 2.0 eV. For light polarised along c, the ε₂ of the transitions between bands is already over 1 at 0.3 eV, the lowest energy that is looked at, so no onset is given. A clear window, in which it stays under 1 just above the plasmon, is looked for only where the plasmon lies under 5 eV.", "At 633 nm, depending on the polarisation, it reflects 63% across c and 56% along c, a contrast of 8 points by the unrounded values.", "The absorption of a small sphere of it in water has no strong, clear peak between 0.5 and 5 eV, but rises to 55 μm² per μm³ by 5 eV. The sphere's plasmon needs ε₁ near −3.5 and a small ε₂.", "From 2.99 eV to 4.12 eV, ε₁ is negative for one polarisation and positive for another, and that is the widest of several such stretches. But to count as hyperbolic it has to be larger in size than ε₂ in both, and no such range is 0.05 eV wide. Within that stretch it comes nearest at 3.68 eV, where ε is −8.7 + 15i across c and 4.7 + 15i along c.", "The remaining notes are on the crystal's structure and ground state.", "The crystal lies 41 meV per atom above another structure of this formula, one from the Materials Project in space group Pmma."]}, "run_times": {"this_property": ["r²SCAN single point with independent-particle optics (4 atoms, 3,456 k-points, 39 empty bands, spin-polarised): 8.8 min on 4 vCPUs (AMD EPYC)."]}}